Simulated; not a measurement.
{"formula": "Ba3GeO", "space_group": "Pm-3m", "property": "electron–phonon coupling and superconductivity", "method": {"name": "An attempt at harmonic phonons and their coupling to the electrons by linear response in r²SCAN, without spin–orbit coupling", "program": "dft", "known_error": "In our tests, several metals that have been made had an imaginary phonon in PBEsol, and of the 48 that didn't, three had one in r²SCAN."}, "notes": ["The second relaxation and the linear response have no dispersion forces."], "caution": "The crystal's structure or ground state is in some doubt; see the notes after the results.", "values": {"electron_phonon_coupling_lambda": null, "superconducting_temperature_K": null}, "structure": {"cell": {"a": 5.343}, "sites": [["Ba", "3c", 0, 0.5, 0.5], ["Ge", "1a", 0, 0, 0], ["O", "1b", 0.5, 0.5, 0.5]], "relaxed_in": "r²SCAN+rVV10", "starting_structure": "a calculated one from the Open Quantum Materials Database"}, "ground_state": {"method": "r²SCAN+rVV10", "program": "dft", "energy_above_hull_meV_per_atom": 35, "magnetic_order": "none"}, "notes_on_the_results": {"notes": ["No value is given. In r²SCAN it has an imaginary harmonic phonon, of 4.1i meV at q = (0.33, 0.33, 0.33) in the reciprocal axes of the cell that is given. The crystal may distort, or be held by its atoms' own motion, or the functional may be wrong. A mode this small can also come from too few k-points. In that phonon, Ba has 100% of the atoms' mean square displacement. Of the mean square motion between Ba and its nearest neighbours (O), nearly all is across the bonds. For the linear response, the crystal was first relaxed again in r²SCAN, where its volume is 1.8% larger.", "The remaining notes are on the crystal's structure and ground state.", "The crystal lies 35 meV per atom above another structure of this formula, one from the Materials Project in space group Pnma.", "The ground state's bands, in r²SCAN+rVV10, touch or overlap only slightly, and that functional can close a real gap."]}, "run_times": {"this_property": ["r²SCAN single point (5 atoms, 54 k-points): 5 s on 4 vCPUs (Intel Xeon).", "r²SCAN relaxation, 2 runs (5 atoms): 8 s (9×9×9 k-mesh, 2 steps) and 11 s (256 k-points, 4 steps) on 4 vCPUs.", "r²SCAN DFPT electron–phonon coupling with its ground state, Boltzmann resistivity and Eliashberg equations, stopped early after an imaginary phonon (5 atoms, 6×6×6 k-mesh, 3×3×3 q-mesh): 3.8 min on 16 vCPUs (Intel Xeon).", "Together these used 63 vCPU-minutes."]}}